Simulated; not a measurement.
{"formula": "K4Fe2O5", "space_group": "P2_1/c", "property": "effective masses", "method": {"name": "r²SCAN+U without spin–orbit coupling or phonons, as the bare bands' conductivity masses, averaged over each edge's carriers at 300 K", "program": "The DFT code and BoltzTraP2 26.3.1"}, "notes": ["A carrier's mass is the harmonic mean over directions.", "The distance to the next band is the least at one k-point, among the states within 0.1 eV of the edge.", "The moments are held in their order, which a real crystal may have lost at 300 K. Another order, even of nearly the same energy, can halve or double a heavy mass.", "Values are capped at 50 mₑ. A heavier mass is only rough, and the interpolation's noise can make it far too light.", "These masses can depend strongly on the U, and with the same U two codes differed by a quarter in one of our tests. Real carriers in such a crystal may hop as small polarons, which are left out.", "Coordinates of k are in the reciprocal axes of the conventional cell.", "The remaining notes are on the crystal's structure and ground state.", "In our tests on oxides, the gap in r²SCAN with a U missed measured ones by 0.5 eV on average, and was about as often too wide as too narrow.", "r²SCAN+U can choose the wrong magnetic order, or give one to a crystal that really has none."], "caution": "Some of these results are doubtful; see the notes after them.", "values": {"electron_mass_mₑ": 18, "electron_masses_by_direction_mₑ": {"along c": 6.9, "along b": "over 50", "normal to the bc plane": "over 50"}, "electron_density_of_states_mass_mₑ": 19, "effective_density_of_conduction_states_at_300_K_per_cm3": 2.1e+21, "conduction_bottom_at": "zone-boundary point k = (0, 0.5, 0)", "distance_to_the_next_conduction_band_of_its_spin_eV": 0.0, "hole_mass_mₑ": 10, "hole_masses_by_direction_mₑ": {"along b": 5.7, "at 19° from a": 11, "at 19° from the normal to the ab plane": 30}, "hole_density_of_states_mass_mₑ": 9.2, "effective_density_of_valence_states_at_300_K_per_cm3": 7e+20, "valence_top_at": "zone-boundary point k = (0, 0.5, 0)", "distance_to_the_next_valence_band_of_its_spin_eV": 0.0}, "structure": {"cell": {"a": 6.401, "b": 5.923, "c": 9.972, "beta": 103.51}, "sites": [["K", "4e", 0.2332, 0.1213, 0.4836], ["K", "4e", 0.4043, 0.5913, 0.6629], ["Fe", "4e", 0.0932, 0.6135, 0.3449], ["O", "2a", 0, 0, 0], ["O", "4e", 0.0996, 0.1455, 0.7301], ["O", "4e", 0.3633, 0.7341, 0.403]], "relaxed_in": "r²SCAN+U (U = 2.5 eV on Fe)", "starting_structure": "a calculated one from the Materials Project"}, "ground_state": {"method": "r²SCAN+U", "program": "dft", "energy_above_hull_meV_per_atom": 0, "magnetic_order": "antiferromagnetic"}, "notes_on_the_results": {"notes": ["Electrons, whose edge lies at the zone-boundary point k = (0, 0.5, 0): 6.88 mₑ along c, 71 along b and 130 normal to the bc plane, with a harmonic mean of 17.9. Their density-of-states mass, with all bands and valleys, is 19.4 mₑ. At the edge's own wavevector, the next band of its spin lies 0.10 eV higher. Among the states within 0.1 eV of the edge, that vertical distance falls to zero.", "HSE06 puts the conduction bottom at Γ, so the electrons' masses may differ from these.", "A check of the slopes at some points suggests that the interpolation makes the electrons about 9% too heavy.", "The remaining notes are on the crystal's structure and ground state.", "Learned potentials relaxed some other structures of this formula and put them higher, and DFT didn't calculate them, so one may still be lower."], "on_the_method": {"known_error": "We have no test on magnets or on bands as narrow as its electrons' and holes', whose masses depend strongly on the functional and the U, and whose real carriers often hop as small polarons."}}, "run_times": {"this_property": ["r²SCAN+U single point with band energies, 6 runs (22 atoms, 120 k-points, spin-polarised): from 36 s (bands at 1 k-point) to 3.4 min (bands at 320 k-points) on 16 vCPUs (AMD EPYC), summing to 10 min.", "BoltzTraP2, band interpolation and Boltzmann transport (22 atoms, 26 bands, 235 irreducible k-points): 14 s on 4 vCPUs (AMD EPYC).", "Together these used 2.8 vCPU-hours."]}}